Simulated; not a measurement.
{"formula": "EuIrAgH6", "space_group": "F-43m", "property": "lattice thermal conductivity", "of": {"temperature_K": 300}, "method": {"name": "the phonons' Boltzmann equation with three-phonon, four-phonon and isotope scattering but none by spins, and wave-like tunnelling between branches, on forces from r²SCAN", "program": "The DFT code, phono3py 4.13 and FourPhonon 1.3, with our own scripts for the force constants", "known_error": "In our tests near 300 K, some in PBEsol, crystals that were too anharmonic for this method or had imaginary modes came out at 0.3 to 4 times the measured value."}, "notes": ["The crystal is taken as perfectly ordered, and any mixing of its elements on one kind of site, as in a solid solution, would usually lower the conductivity, and greatly if their masses differ widely.", "The forces are those of the ferromagnetic state that was calculated, at 0 K. Heat that the spins carry is left out, and so is their scattering of phonons. That scattering would lower the lattice's part, above all where the spins are disordered. In our test at 300 K, MnF₂, MnO and MnTe, and NiO and Fe₂O₃ with a U, came out at 0.7 to 1.4 times their measured conductivities, but Cr₂O₃ at 3.4 times.", "Wavevectors q are in the reciprocal axes of the conventional cell.", "The values leave out spin–orbit coupling.", "The remaining notes are on the crystal's structure and ground state.", "r²SCAN can make the volume of a compound of divalent Eu 5% too small.", "r²SCAN puts europium's filled 4f states too high, so the real gap may be much wider than r²SCAN's.", "With spin–orbit coupling a gap in r²SCAN is usually too narrow, so it needn't be nearer the real one than the gap without.", "r²SCAN can choose the wrong magnetic order, or give one to a crystal that really has none."], "caution": "Some of these results are doubtful; see the notes after them.", "values": {"conductivity_W_per_m_K": null}, "structure": {"cell": {"a": 7.217}, "sites": [["Eu", "4a", 0, 0, 0], ["Ir", "4c", 0.25, 0.25, 0.25], ["Ag", "4b", 0.5, 0.5, 0.5], ["H", "24g", 0.018, 0.25, 0.25]], "relaxed_in": "r²SCAN", "starting_structure": "a calculated one, made by putting other elements into a structure from the Materials Project or the Crystallography Open Database and relaxing it with the learned potential PET-OMat"}, "ground_state": {"method": "r²SCAN", "program": "dft", "energy_above_hull_meV_per_atom": 0, "magnetic_order": "ferromagnetic"}, "notes_on_the_results": {"notes": ["The conductivity isn't settled, since the calculation gives its phonons a mean width of 15.2% of their frequencies, counting none as over 100%, which is too wide for the method, whose limit is 8%. That width may be the method's error, since the crystal has stiff bonds, with phonons up to 2013 cm⁻¹, and where such bonds swing, as in a molecular ion, this method can overstate four-phonon scattering. Without four-phonon scattering, whose calculated rates are unsure once they are so high, the mean width would be 5.1%. The fitted force constants give no imaginary phonon.", "The solution itself came to 0.86 W/(m K), as a mean over directions. That and the figures below may be far off, and count as no values. In our tests, crystals that were too anharmonic mostly came out at 0.4 to 0.9 times their measured conductivities, but CuI at 4 times. The force constants were fitted to the forces in 72 randomly displaced supercells, without the long-range forces of Born charges, for which the crystal's gap in r²SCAN is too narrow.", "The heat capacity is 2.08 MJ/(m³ K). In displacements as large as classical thermal motion's, the cubic forces are 23% of the harmonic ones. The strongest bonds set that figure, which says little of a loosely held atom. Over all the modes, most of which carry little heat, the phonons' widths are on average 15.2% of their frequencies, and would be 5.1% without four-phonon scattering. Four-phonon collisions make 35% of the scattering of those that carry the heat.", "Half of the heat is carried by phonons below 30 cm⁻¹, and nine tenths below 98, in a spectrum that reaches 2013 and whose widest gap runs from 944 to 1647. Half is carried by free paths of over 8.0 nm, in modes that hold 0.82% of the heat capacity. Half is carried by phonons that are faster than 1.6 km/s, and half by those that live longer than 5.4 ps. These medians follow whichever modes still carry the heat, so more scattering can raise them.", "By frequency, in steps of 20 cm⁻¹ from zero, the shares of the heat are 25, 39, 10, 11, 6, 1 and 5%, with 3% above 140. By branch, counted from the lowest at each wavevector, the first 6 carry 31, 24, 17, 2, 7 and 10%, and the other 21 together 8%.", "These are the 8 modes with the largest shares of the heat on this mesh of 1,331 wavevectors, each with its number of equivalent wavevectors, its frequency, speed and lifetime, and their joint share: branch 1 at q = (2/11, 2/11, 0), ×12, 20 cm⁻¹, 1.6 km/s, 31 ps, 7.6%; branch 2 at q = (1/11, 1/11, 1/11), ×8, 13 cm⁻¹, 1.6 km/s, 30 ps, 6.7%; branch 1 at q = (1/11, 1/11, 1/11), ×8, 13 cm⁻¹, 1.6 km/s, 30 ps, 6.7%; branch 3 at q = (1/11, 1/11, 1/11), ×8, 25 cm⁻¹, 3.2 km/s, 6.2 ps, 5.2%; branch 3 at q = (2/11, 0, 0), ×6, 28 cm⁻¹, 3.2 km/s, 8.3 ps, 4.8%; branch 2 at q = (3/11, 1/11, 1/11), ×24, 24 cm⁻¹, 1.6 km/s, 8.4 ps, 3.9%; branch 1 at q = (3/11, 3/11, 1/11), ×24, 29 cm⁻¹, 1.4 km/s, 11 ps, 3.3%; branch 3 at q = (3/11, 1/11, 1/11), ×24, 43 cm⁻¹, 2.4 km/s, 3.1 ps, 3.2%. The modes nearest Γ also stand for the longer waves that the mesh misses, so their shares, and those of the lowest frequencies, depend on the mesh. The four-phonon rates are sampled at random, so the lifetime and share of a mode that is scattered mostly that way can be far off.", "It would be 68% higher without four-phonon scattering, the same with one isotope of each element, and the same by relaxation times, which treat every collision as resisting the flow. Tunnelling between modes gives 32% of it, or 0.27 W/(m K), which is left out of the shares of the heat above. Our own correction for the longest sound waves, which phono3py's mesh samples poorly, gives 10% of the conductivity. In grains of 100 nm, whose walls scatter every phonon, it is 0.77 W/(m K), or 90% as much. That includes 0.27 W/(m K) of tunnelling, which was calculated again with the walls' scattering added to the modes' widths. Of the heat in those grains, tunnelling aside, half is carried below 36 cm⁻¹ and nine tenths below 108, and the lowest three branches carry 67%. Tunnelling isn't calculated again for the mean values without four-phonon scattering and with one isotope of each element, but is held at 0.27 W/(m K).", "By the fitted force constants, the lowest optical mode at Γ is 57 cm⁻¹, with 76% of its kinetic energy on Ag and 14% on Ir; and the lowest mode of the waves that double the cell, at L, is 40 cm⁻¹, moving the atoms mostly across the wavevector, with 38% of its kinetic energy on Ag, 36% on Ir and 25% on Eu. A mode can be low because its atoms are heavy, so these shares needn't show which atom is held most loosely.", "At 300 K its phonons are strongly damped. Heat then also shifts their frequencies, which is left out, and can change the value by a third or more. The widths and the four-phonon share may be too high, and the conductivity too low, since the crystal has stiff bonds, with phonons up to 2013 cm⁻¹, and where such bonds swing, as in a molecular ion, this method can overstate four-phonon scattering. Hydrogen's zero-point motion is large, and its effect on the force constants is left out. In our test, r²SCAN gave LiH 1.5 times its measured conductivity, and NaH 3 times a pressed pellet's.", "A separate calculation of its harmonic spectrum, by frozen waves, found no imaginary mode at its own wavevectors."]}, "run_times": {"this_property": ["Drawing of randomly displaced supercells: 1 s on 4 vCPUs (AMD EPYC).", "r²SCAN single point, 76 runs (spin-polarised): from 16 s (27 atoms, 60 k-points) to 1.8 min (45 atoms, 84 k-points) on 16 vCPUs (Intel Xeon), summing to 61 min.", "phono3py and FourPhonon, phonon Boltzmann transport with three-phonon scattering and randomly sampled four-phonon processes, after a fit of force constants to given forces (9 atoms, 1,331 three-phonon q-points): 52 s on 16 vCPUs (Intel Xeon).", "Together these used 17 vCPU-hours."]}}